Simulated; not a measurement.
{"formula": "Sr4Mn3Ge3O15", "space_group": "P6_3/m", "property": "surface energy and work function", "of": {"face": "(1 1 -2 0)", "terminations": ["Sr (out of Sr2Mn2), with SrGeO at 0.25 Å, 2 O (out of 3 O) at 0.86 Å and 3 O at 1.19 Å beneath it as cut", "O (out of 3 O), with SrMn2 (out of Sr2Mn2) at 0.91 Å and SrGeO at 1.16 Å beneath it as cut"]}, "method": {"name": "r²SCAN on a slab", "program": "dft"}, "notes": ["The cut isn't flat, but goes round some atoms.", "The cut breaks 11.8 Sr–O (2.48 to 2.71 Å), 3.4 Mn–O (1.97 to 2.08 Å) and 1.7 Ge–O (1.77 Å) bonds per nm², for the two new faces together.", "The slab's two sides differ, so its energy and stress are their means, and any pair of numbers is in the order of the terminations.", "The slab is bare and stoichiometric. A learned potential (PET-OMat) chose its cut and starting positions, from which r²SCAN relaxed it, with its middle held.", "The remaining notes are on the crystal's structure and ground state.", "Without a U, r²SCAN can turn an insulating oxide or halide with moments into a metal.", "r²SCAN can give a metal moments that are too large, or that the real one lacks, and can choose the wrong order."], "caution": "Some of these results are doubtful; see the notes after them.", "values": {"mean_surface_energy_J_per_m2": null, "work_function_eV": null}, "structure": {"cell": {"a": 11.273, "c": 6.064}, "sites": [["Sr", "2c", "1/3", "2/3", 0.25], ["Sr", "6h", 0.1147, 0.2782, 0.25], ["Mn", "6g", 0.5, 0, 0], ["Ge", "6h", 0.4081, 0.2225, 0.25], ["O", "6h", 0.0723, 0.6168, 0.25], ["O", "6h", 0.2274, 0.1376, 0.25], ["O", "6h", 0.434, 0.0799, 0.25], ["O", "12i", 0.1615, 0.4761, 0.5057]], "relaxed_in": "r²SCAN", "starting_structure": "a measured one from the Crystallography Open Database", "slab": {"atoms": 100, "thickness_A": 11.3, "surface_cell": {"a": 6.06, "b": 19.53, "gamma": 90.0}}}, "ground_state": {"method": "r²SCAN", "program": "dft", "energy_above_hull_meV_per_atom": 0, "magnetic_order": "ferromagnetic"}, "notes_on_the_results": {"notes": ["The slab, or the cell that it's set against, may not have kept the crystal's state of spins and orbitals. So its figures are unreliable, and none is given as a value.", "In r²SCAN+U (U = 1.7 eV on Mn) the crystal is a metal. Here it's relaxed and cut without the U, which our slabs keep only for closed shells, or for magnets with a clear gap. The slab's d or f electrons may still have settled in other orbitals than the crystal's, which isn't checked directly.", "The remaining notes are on the crystal's structure and ground state.", "The ground state's Fermi level lies about 0.5 eV above a gap of about 0.9 eV, with 4 electrons between them for every 50 atoms, and about 0.3 eV below a gap of about 0.7 eV, with 2 holes between them for every 50 atoms."], "on_the_method": {"known_error": "None applies, since it gives no value."}}, "run_times": {"this_property": ["The learned potential PET-OMat, first guess at the structure, which DFT may not use (50 atoms): 13 s on 4 vCPUs (AMD EPYC).", "The learned potential PET-OMat, screening and relaxations of candidate slabs, 6 runs: from 9 s (at most 96 atoms) to 11 min (at most 161 atoms, 8 faces) on 16 vCPUs (AMD EPYC), summing to 19 min.", "r²SCAN relaxation in a fixed cell, 5 runs (100 atoms, spin-polarised, cell with vacuum): from 6.0 min (16 k-points, 11 steps) to 17 min (16 k-points, 10 steps) on 16 vCPUs (AMD EPYC), summing to 55 min.", "r²SCAN single point, 8 runs (spin-polarised): from 48 s (50 atoms, 275 k-points) to 10 min (100 atoms, 25 k-points, cell with vacuum) on 16 vCPUs (AMD EPYC), summing to 41 min.", "Together these used 31 vCPU-hours.", "These runs were for 5 cuts of its faces together."]}}